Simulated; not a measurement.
{"formula": "La2Pd2AsPO2", "space_group": "P4mm", "property": "band gap", "method": {"name": "HSE06, without phonons or spin–orbit coupling", "program": "dft", "known_error": "In our tests HSE06 closed several narrow gaps, of up to 0.3 eV, and an optical one of 0.75 eV. A zero can also be false where the real crystal has a lower symmetry."}, "notes": ["The calculation keeps the crystal's symmetry, so it could miss a gap that needs orbitals or charges to order, or atoms to pair."], "structure": {"cell": {"a": 4.196, "c": 8.33}, "sites": [["La", "1a", 0, 0, 0], ["La", "1b", 0.5, 0.5, 0.2798], ["Pd", "2c", 0.5, 0, 0.6496], ["As", "1a", 0, 0, 0.4854], ["P", "1b", 0.5, 0.5, 0.7855], ["O", "2c", 0.5, 0, 0.14]], "relaxed_in": "r²SCAN", "starting_structure": "a calculated one from the Open Quantum Materials Database"}, "values": {"band_gap_eV": 0.0}, "ground_state": {"method": "r²SCAN", "program": "dft", "energy_above_hull_meV_per_atom": 8, "band_gap_eV": 0.0, "magnetic_order": "none"}, "run_times": {"this_property": ["HSE06 single point with band energies (8 atoms, 128 k-points, bands at 5 k-points): 99 s on 16 vCPUs (AMD EPYC).", "HSE06 single point (8 atoms, 128 k-points): 51 s on 16 vCPUs (AMD EPYC).", "Together these used 40 vCPU-minutes."]}}